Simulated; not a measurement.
{"fragment": "Si2Cl6", "formula": "Si2Cl6", "covered_by": "Si*, 12 in the cell, or 8.9 a nm²", "face": "Mo₃Si(110)", "about": "Part of a network of reactions for the thermal atomic layer deposition of Mo3Si on itself. The slab was cut from the crystal at rev-vdW-DF2's lattice (a = 4.891 Å), and is 6.7 Å thick, with its lowest 44% of atoms held and Si outermost. In rev-vdW-DF2 it had the lowest surface energy of 15 endings of 5 low-index faces that aren't polar, each in its smallest cell, at chemical potentials midway between those of the film's equilibria with its two neighbouring solids. In rev-vdW-DF2's tests of this slab with Cl, CO and an adatom, a finer k-mesh than the energies' moved an energy of adsorption by up to 0.008 eV (0.5%), a wider cell (where the site was the same) by 0.005 eV (0.3%), and more held layers by 0.05 eV (3.1%), where the percentages are of those energies' mean size.", "method": "Plane-wave PAW DFT in our DFT code. rev-vdW-DF2 made the structures and vibrations, from starts that learned potentials proposed, and r²SCAN+rVV10, optB88-vdW and RPBE are single points on those structures. optB88-vdW is close kin to rev-vdW-DF2, so their agreement shows little. RPBE has no dispersion, so it binds large fragments too weakly, to the slab and to each other. A star marks what is adsorbed. Energies are electronic, with no zero-point energy unless they say so. PET-MAD ran with D3 dispersion. The slab is Mo48Si24, with its lowest 32 atoms held, in a cell of 1.35 nm² by 27.5 Å, with a dipole correction. Its k-mesh is 2×2 shifted for structures and 3×3 shifted for energies, which are extrapolated from a Gaussian smearing of 0.2 eV. Each energy had a search for lower electronic states. rev-vdW-DF2's also tested for a magnet, and the other methods have spin only where it found one. In a bond or a structure the slab's atoms are marked (s) and the layer's (l), and z is from the slab's highest atom under the layer alone. Atoms count as bonded within 1.22 times the sum of their covalent radii plus 0.1 Å, and hollows of different stacking aren't told apart. Wavenumbers are with the slab held still, so by the reduced mass the stretch of a bond to one of its atoms is too low, by up to about half where that atom is much the lighter. The layer is held still too, so the stretch of a heavy atom's bond to one of its light atoms can be several times too low. The layer serves as the surface. Its atoms stay near their places in the lowest arrangement found in which all touch the slab, and none of the slab's moves by over about 1.8 Å. Each energy is taken against that layer alone. Whatever the equation names is added to the whole layer. Whether such a layer would form, or last at a process's temperature, isn't tested here.", "the_layer_alone_in_rev-vdW-DF2": {"copies_by_their_bonds": {"Si to 3 Mo and 2 Si": 6, "Si to 2 Mo and 2 Si": 4, "Si to 3 Mo and 1 Si": 2}, "contacts_of_bonding_length_between_copies": {"Si–Si": 9}}, "known_errors": ["Against 9 binding energies of H, O and small molecules on Ru, Rh and Ir, derived from measurements, the mean absolute error was 0.33 eV (29% of the mean size) in rev-vdW-DF2, 0.49 (43%) in r²SCAN+rVV10, 0.33 (29%) in optB88-vdW and 0.29 (25%) in RPBE. In rev-vdW-DF2, all of them were too strong. RPBE's error is mostly that of NH₃ and two alkanes, which it binds too weakly or not at all. In rev-vdW-DF2, 7 differences between them of over 0.2 eV (0.61 on average) were 25% off, and 100% had the right sign. So rev-vdW-DF2 missed our pass mark (0.2 eV and 25%, with differences under 50% off and 85% right in sign). Trends between faces are barely tested. No measured case had a halogen, a precursor or a large ligand, or was on Mo or a compound.", "That check is of clean faces. Among spectators only two values were checked, water's binding among O on Ru and CO's barrier to burning among O on Rh (with 0.44 of a layer, against the measured 0.5), and the mean absolute error was 0.18 eV (20% of the mean size) in rev-vdW-DF2, 0.33 (37%) in r²SCAN+rVV10, 0.18 (21%) in optB88-vdW and 0.27 (30%) in RPBE. These are too few for a pass.", "A lower arrangement may exist. A fragment that is no step's reactant has seldom had such a start.", "Of 161 random states and tops on covered faces, a search twice as long from another seed found one lower by over 0.1 eV for 29 (18%), by 1.12 eV at most, and only a higher one for 25. It found one for 1 of the 2 that had none.", "In 14 random cases with no spin in the narrower cells, VASP's r²SCAN+rVV10 gave the saddles' heights over their two ends within 0.008 eV of this program's on average (1.0% of their mean size), and 0.04 eV at worst."], "search": "The learned potential PET-MAD relaxed 112 starts, and then 96 changes to the lowest. The starts brought the free molecule down onto the layer, so a lower form may lie behind a barrier. Another learned potential relaxed the lowest again, with more starts. DFT relaxed 5 of the proposed structures.", "reaction": "Si2Cl6(g) → Si2Cl6*", "its_energy_eV": {"covered": {"rev-vdW-DF2": -0.61, "r²SCAN+rVV10": -0.61, "optB88-vdW": -0.78, "RPBE": 0.42, "range": "1.20 eV, 198% of their mean size (0.17 eV without RPBE)", "signs": "differ, but only by RPBE's"}, "clean": {"rev-vdW-DF2": -0.66, "r²SCAN+rVV10": -0.71, "optB88-vdW": -0.74, "RPBE": 0.93}}, "rise_from_the_clean_face_eV": {"rev-vdW-DF2": 0.05, "r²SCAN+rVV10": 0.09, "optB88-vdW": -0.04, "RPBE": -0.51, "range": "0.60 eV, 348% of their mean size (0.13 eV without RPBE)", "signs": "differ"}, "in_rev-vdW-DF2": {"bonded": "no bond to the slab", "bonded_on_the_clean_face": "Cl to 1 Mo (×3)", "bonds_to_the_slab_Å": "none, and the nearest contact is 3.56 Å", "own_bonds_Å": {"Cl1–Si2": 2.05, "Si2–Cl3": 2.05, "Si2–Cl4": 2.05, "Si2–Si5": 2.37, "Si5–Cl6": 2.05, "Si5–Cl7": 2.05, "Si5–Cl8": 2.05}, "bader_charge_e": -0.07, "bader_charges_e": {"Cl1": -0.73, "Si2": 2.14, "Cl3": -0.71, "Cl4": -0.73, "Si5": 2.14, "Cl6": -0.71, "Cl7": -0.74, "Cl8": -0.73}, "work_function_eV": {"the_layer_alone": 4.97, "with_it": 4.89}, "wavenumbers_cm-1": "1i 8 17 24 31 33 35 78 80 113 115 129 163 167 195 199 226 324 430 557 561 564 579 581", "structure_Å": "Cl1 0.00 0.00 4.36; Si2 -1.87 -0.21 5.17; Cl3 -1.72 -0.09 7.21; Cl4 -3.07 1.31 4.50; Si5 -2.81 -2.31 4.59; Cl6 -3.32 -3.33 6.29; Cl7 -4.50 -2.03 3.46; Cl8 -1.46 -3.43 3.53"}, "notes": ["Si2Cl6* is bound differently on the clean face (Cl to 1 Mo (×3)), so the two faces' values are of unlike states."], "run_times": ["a search for a fragment's layers with the learned potential PET-MAD (104 atoms): 2,033 s on 16 vCPUs (AMD EPYC).", "anneals by molecular dynamics, and relaxations with a learned potential, and not DFT (84 atoms): 94 s on one shared H100.", "relaxations with a learned potential, and not DFT, 2 runs (84 to 92 atoms): 1 to 20 s each on one shared H100.", "rev-vdW-DF2 relaxation of a slab in our DFT code, 9 runs (84 to 92 atoms): 54 to 847 s each on 16 vCPUs (AMD EPYC, Intel Xeon).", "rev-vdW-DF2 single point on a slab in our DFT code, with a search for lower electronic states, 4 runs (84 to 92 atoms): 39 to 488 s each on 16 vCPUs (AMD EPYC, Intel Xeon).", "a search for a fragment's poses with the learned potential PET-MAD (92 atoms): 624 s on 16 vCPUs (Intel Xeon).", "r²SCAN+rVV10 single point on a slab in our DFT code, with a search for lower electronic states, 2 runs (84 to 92 atoms): 519 to 598 s each on 16 vCPUs (Intel Xeon).", "optB88-vdW single point on a slab in our DFT code, with a search for lower electronic states, 2 runs (84 to 92 atoms): 51 to 64 s each on 16 vCPUs (AMD EPYC).", "RPBE single point on a slab in our DFT code, with a search for lower electronic states, 2 runs (84 to 92 atoms): 39 to 182 s each on 16 vCPUs (AMD EPYC, Intel Xeon).", "rev-vdW-DF2 force constants of an adsorbate by finite differences in our DFT code, 2 runs (92 atoms): 579 to 599 s each on 16 vCPUs (Intel Xeon)."]}